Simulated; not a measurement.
{"formula": "CaCoN3", "space_group": "C2/m", "property": "band gap and magnetic moments under pressure", "method": {"name": "r²SCAN, from cells of slightly less and more volume with the shape and atoms relaxed, at 0 K", "program": "dft", "known_error": "In our tests of r²SCAN on nine mostly stiff crystals without moments, the gap's dE/d ln V was on average 1.0 eV from the measured one and its dE/dP 7 meV per GPa, though a soft crystal's error per GPa can be many times that, and those tests say nothing of a magnet's slopes."}, "notes": ["The remaining notes are on the crystal's structure and ground state.", "r²SCAN can choose the wrong magnetic order, or give one to a crystal that really has none."], "caution": "The crystal's structure or ground state is in some doubt; see the notes after the results.", "values": {"gap_slope_with_pressure_meV_per_GPa": -28.2, "gap_slope_with_log_volume_eV": 1.56, "least_direct_gap_slope_with_log_volume_eV": 1.68, "log_moment_slope_with_log_volume": 0.94, "hydrostatic_bulk_modulus_GPa": 55.1}, "structure": {"cell": {"a": 11.216, "b": 3.69, "c": 7.451, "beta": 107.27}, "sites": [["Ca", "4i", 0.1752, 0, 0.3034], ["Co", "4i", 0.4557, 0, 0.3474], ["N", "4i", 0.3524, 0, 0.9481], ["N", "4i", 0.3769, 0, 0.5298], ["N", "4i", 0.3906, 0, 0.1108]], "relaxed_in": "r²SCAN", "starting_structure": "a calculated one from the Open Quantum Materials Database"}, "ground_state": {"method": "r²SCAN", "program": "dft", "energy_above_hull_meV_per_atom": 29, "band_gap_eV": 0.48, "magnetic_order": "antiferromagnetic"}, "notes_on_the_results": {"notes": ["With 2% less and more volume (steps of 0.02 in ln V), and the shape and atoms relaxed, in the same magnetic order, the pressure changes by +1.16 and −1.05 GPa, which is a bulk modulus of 55.1 GPa. Each 1% of volume changes a by 0.27%, b by 0.62% and c by 0.09%, and the angles too.", "The r²SCAN gap changes by −30 meV when squeezed and by +32 meV when stretched, so dE/d ln V is 1.56 eV and dE/dP is −28.2 meV per GPa.", "The least direct gap changes by −33 meV when squeezed and by +34 meV when stretched, so its dE/d ln V is 1.68 eV and its dE/dP is −30.4 meV per GPa.", "The integral of the spin density's size, which is 0.36 μB per atom, changes by −1.98% when squeezed and by +1.79% when stretched, so d ln m/d ln V is 0.94.", "The remaining notes are on the crystal's structure and ground state.", "Without a U, the gap in r²SCAN of a compound with moments on an open d shell can be several times too narrow."]}, "run_times": {"this_property": ["r²SCAN relaxation in a fixed cell, 9 runs (20 atoms, 144 k-points, spin-polarised): from 27 s (2 steps) to 80 s (5 steps) on 16 vCPUs (AMD EPYC), summing to 8.8 min.", "r²SCAN single point with band energies, 3 runs (20 atoms, 144 k-points, bands at 97 k-points, spin-polarised): 41 to 61 s each on 16 vCPUs (AMD EPYC), summing to 2.4 min.", "Together these used 3.0 vCPU-hours."]}}